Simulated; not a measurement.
{"material": "amorphous SiO₂/largely crystalline HfO₂ with an oxide layer of 75% Dy and 25% Ca", "family": "dipole layers between amorphous silica and largely crystalline hafnia", "design": {"dopant": "Ca", "codopant": "Dy", "share": 75}, "added_cations_1e14_per_cm2": {"Ca": 1.81, "Dy": 5.44}, "method": "Learned potentials made this structure. NEP89 quenched the two films, and PET-MAD relaxed them, and then, with every mass set to 25 u, melted the middle of the stack at 5000 K, held it at 3200 K for 4.5 ps, cooled it to 1400 K in 9 ps and then to 100 K, and relaxed it. r²SCAN in our DFT code at 500 eV (PAW, Γ point, dipole correction) then relaxed it for up to 12 steps, towards 0.12 eV/Å. Atoms tagged 0 stayed where the potentials put them, and those tagged 2 moved as one body. The undoped stacks' and crystalline oxides' values were calculated beforehand in our DFT code, with the same PAW files. A threshold shift is the vacuum step of a blank, which is the same stack with a layer of HfO₂, less this stack's. The learned potential is poor for open 4f shells, so it melted Y in place of Dy, and only the DFT relaxation tells the two apart. There Dy is trivalent, with its 4f electrons held in the core, so their levels are left out of the gap.", "check_against_measurements": "This method missed its check: for six elements, differences between mean shifts were 0.32 V off, where 0.25 was allowed and predicting no change gives 0.44. That supports a large change's direction, and not its size. The other quantities are unchecked. No measured shift was compared for Ca. Measured with Dy alone, in other stacks: about −0.25 V from a 1 nm cap, of which an unknown share reached the interface (Van Elshocht et al., Journal of Vacuum Science and Technology B 27, 209, 2009).", "limits": "There is no silicon channel, gate metal or fixed charge, and the layer was put at the interface by hand. The potentials have no explicit long-range electrostatics. PET-MAD's energies favour large dipoles more than r²SCAN's do, so it probably exaggerates differences between layers. The slab's free faces can set its gap. The melt's height is fixed by an assumed volume for each oxide, which the added thickness mostly repeats.", "note": "This is one small glass. Its step scatters from glass to glass by 0.6 to 1.2 V, depending on the layer, so only the mean of many is a prediction. A state's shares are as our DFT code divides it among the atoms, and another division would give other shares.", "caution": "Some of these results are doubtful; see the notes after them.", "zero_of_the_shifts": "The blank only adds HfO₂ to HfO₂, which should shift nothing, yet its vacuum step lies 0.26 ± 0.05 V from that of the stack with no layer, for an unknown cause. So the zero of these shifts is unsure by about that much, and those from the blank were mostly more negative than the measured ones.", "threshold_shift_of_all_cells_V": {"mean": -0.595, "standard_error": 0.078, "cells": 128, "mean_from_the_stack_with_no_layer": -0.33}, "r2SCAN": {"vacuum_step_hafnia_less_silica_eV": -0.563, "slab_gap_eV": 4.096, "highest_filled_state_shares": {"Si": 0.0, "O": 0.95, "Hf": 0.04, "Dy": 0.0, "Ca": 0.0}, "lowest_empty_state_shares": {"Si": 0.02, "O": 0.48, "Hf": 0.4, "Dy": 0.08, "Ca": 0.02}, "threshold_shift_V": -1.038, "largest_force_left_eV_per_angstrom": 0.032, "dopants": {"Ca": {"effective_coordination_number": 5.36, "oxygen_bond_angstrom": 2.348, "share_of_its_oxygens_on_Si": 0.73, "share_of_its_oxygens_on_Hf": 0.45}, "Dy": {"effective_coordination_number": 5.2, "oxygen_bond_angstrom": 2.251, "share_of_its_oxygens_on_Si": 0.32, "share_of_its_oxygens_on_Hf": 0.72}}, "Si_O_Si_bridges": 43, "oxygens_on_one_Si": 11, "O_O_bonds": 0}, "structure_from_the_learned_potentials": {"cell_angstrom": [10.5, 10.5, 29.0], "elements": "Si Si Si Si O Si O O O O O O O O Si O Si O O O O Si Si O Si O Si Si O Si O Si O O Si O O Si Si O Si O O O Si O Si O O O O O O O O Si O O O Si O O O O O O Si O O O Si O O O O Hf Hf Hf O O Hf O Hf O Hf O O Hf O O Hf Hf O O Hf Hf O O Hf Hf O O O O Hf O O Hf O Hf O O Hf O O O O O O O Hf O O O O Hf Hf O O O O O Hf Hf O O O O O O O O Hf Hf O O Dy Dy Ca Dy Dy O O O O O O Ca O O O Dy Dy", "tags": "1011010101001010100110011001000000101001000111001101111100101101010111101222222221111221111221211111112211122121212122121112112122111222121222221111111111111111111", "positions_angstrom": [[6.112, 1.203, 10.806], [0.029, 0.477, 6.213], [5.121, 4.58, 16.573], [1.239, 1.116, 9.789], [0.359, 4.674, 5.574], [10.271, 3.6, 10.925], [9.82, 3.483, 7.596], [7.694, 0.986, 11.184], [0.684, 6.24, 7.784], [7.271, 9.148, 12.261], [0.181, 1.954, 5.562], [3.672, 9.9, 7.865], [10.247, 7.386, 10.154], [10.15, 7.222, 5.585], [4.762, 3.697, 9.527], [7.643, 7.976, 5.663], [10.326, 6.085, 9.168], [6.54, 6.491, 7.461], [8.519, 3.264, 5.293], [5.486, 0.079, 9.783], [2.952, 10.009, 12.954], [5.299, 6.483, 8.473], [2.772, 0.63, 7.264], [1.552, 0.893, 14.812], [8.287, 9.947, 11.307], [7.267, 3.893, 7.515], [9.726, 9.904, 8.734], [2.591, 2.72, 11.65], [4.418, 3.445, 7.964], [9.18, 8.419, 6.089], [9.658, 9.838, 5.414], [4.358, 3.107, 6.394], [4.987, 6.878, 5.382], [2.139, 1.494, 8.492], [10.449, 7.967, 11.682], [1.559, 10.446, 6.422], [4.142, 7.774, 12.428], [0.732, 6.16, 6.154], [6.57, 6.749, 5.872], [5.18, 7.983, 9.108], [3.713, 6.039, 6.045], [9.44, 8.628, 7.708], [3.912, 6.239, 7.649], [5.941, 2.694, 10.086], [4.422, 9.428, 9.269], [1.533, 8.021, 11.931], [8.556, 4.02, 8.47], [9.779, 0.637, 7.658], [4.566, 3.9, 17.891], [9.852, 6.996, 12.829], [2.232, 6.563, 5.652], [0.071, 2.14, 10.195], [5.432, 5.239, 9.593], [9.76, 9.457, 11.884], [8.567, 3.461, 9.969], [2.871, 0.816, 13.959], [7.074, 5.351, 5.222], [8.817, 5.601, 8.793], [9.372, 4.058, 12.224], [9.993, 3.36, 5.985], [0.404, 4.85, 10.038], [2.292, 1.263, 11.007], [3.708, 4.437, 5.697], [0.612, 10.122, 9.565], [3.584, 1.677, 6.305], [1.255, 3.571, 11.952], [7.146, 3.866, 5.891], [3.542, 3.544, 10.586], [3.296, 9.252, 10.411], [8.466, 9.698, 9.706], [2.964, 8.722, 11.915], [5.812, 2.971, 5.66], [3.637, 8.399, 16.602], [0.76, 6.541, 23.725], [7.764, 6.54, 23.718], [4.263, 10.422, 22.247], [6.012, 2.586, 23.348], [7.763, 10.423, 22.249], [6.013, 4.057, 21.955], [9.515, 6.585, 21.762], [9.512, 2.586, 23.354], [2.588, 6.138, 14.372], [6.067, 7.913, 16.604], [7.986, 6.609, 16.016], [3.469, 9.22, 18.43], [6.014, 6.584, 21.762], [9.513, 4.057, 21.964], [7.844, 5.517, 18.217], [1.869, 8.075, 19.053], [4.266, 4.944, 20.203], [5.341, 2.466, 13.968], [7.763, 5.171, 22.245], [7.759, 3.734, 23.775], [0.951, 5.406, 20.013], [0.763, 5.173, 22.25], [7.93, 2.691, 16.684], [7.717, 9.569, 20.076], [9.617, 6.586, 18.476], [2.219, 6.97, 16.079], [2.11, 1.56, 19.625], [0.762, 8.494, 15.884], [7.27, 4.647, 19.848], [2.509, 1.337, 21.765], [2.512, 9.31, 21.964], [0.527, 4.787, 18.122], [0.822, 10.498, 20.184], [2.378, 0.373, 17.995], [0.761, 10.424, 22.251], [6.014, 1.334, 21.765], [5.97, 8.482, 19.952], [2.509, 6.588, 21.767], [9.23, 1.206, 16.816], [4.263, 5.172, 22.246], [6.897, 7.258, 18.477], [4.264, 6.538, 23.72], [6.881, 6.192, 12.756], [9.512, 9.308, 21.959], [4.264, 3.731, 23.773], [4.412, 9.854, 20.163], [6.014, 9.306, 21.958], [5.47, 3.316, 19.541], [5.696, 9.438, 17.991], [1.158, 2.957, 18.626], [0.762, 1.291, 23.726], [2.369, 5.669, 17.715], [9.565, 7.666, 16.715], [2.512, 2.585, 23.351], [9.205, 4.071, 17.522], [7.761, 8.982, 23.775], [0.76, 8.983, 23.776], [9.789, 9.263, 18.008], [4.015, 2.094, 19.796], [2.831, 6.254, 19.616], [2.511, 7.836, 23.352], [4.263, 8.98, 23.774], [0.763, 3.734, 23.778], [7.842, 9.035, 16.249], [7.763, 1.291, 23.724], [6.877, 2.04, 18.232], [4.262, 1.289, 23.72], [2.513, 4.058, 21.962], [9.512, 1.337, 21.768], [6.013, 7.834, 23.348], [9.512, 7.835, 23.348], [6.745, 4.447, 16.826], [5.413, 1.184, 12.245], [4.814, 6.054, 13.731], [7.809, 10.398, 18.038], [5.304, 9.633, 13.326], [0.654, 0.153, 16.604], [7.293, 4.482, 11.6], [4.896, 6.156, 16.275], [4.372, 7.453, 19.217], [3.145, 2.296, 13.138], [5.514, 3.992, 12.706], [5.857, 7.945, 14.615], [0.346, 5.962, 16.21], [0.579, 5.2, 13.575], [4.618, 3.91, 15.201], [7.037, 2.291, 14.943], [4.315, 0.782, 14.713], [7.907, 7.616, 13.805], [10.315, 8.426, 19.877]]}, "structure_after_r2SCAN": {"cell_angstrom": [10.5, 10.5, 29.0], "elements": "Si Si Si Si O Si O O O O O O O O Si O Si O O O O Si Si O Si O Si Si O Si O Si O O Si O O Si Si O Si O O O Si O Si O O O O O O O O Si O O O Si O O O O O O Si O O O Si O O O O Hf Hf Hf O O Hf O Hf O Hf O O Hf O O Hf Hf O O Hf Hf O O Hf Hf O O O O Hf O O Hf O Hf O O Hf O O O O O O O Hf O O O O Hf Hf O O O O O Hf Hf O O O O O O O O Hf Hf O O Dy Dy Ca Dy Dy O O O O O O Ca O O O Dy Dy", "tags": "1011010101001010100110011001000000101001000111001101111100101101010111101222222221111221111221211111112211122121212122121112112122111222121222221111111111111111111", "positions_angstrom": [[6.14, 1.187, 10.733], [0.029, 0.477, 6.213], [5.216, 4.398, 16.423], [1.247, 1.098, 9.786], [0.359, 4.674, 5.574], [10.304, 3.579, 10.918], [9.82, 3.483, 7.596], [7.721, 1.002, 11.153], [0.684, 6.24, 7.784], [7.254, 9.162, 12.211], [0.181, 1.954, 5.562], [3.672, 9.9, 7.865], [10.254, 7.395, 10.123], [10.15, 7.222, 5.585], [4.78, 3.693, 9.517], [7.643, 7.976, 5.663], [10.329, 6.079, 9.164], [6.54, 6.491, 7.461], [8.519, 3.264, 5.293], [5.547, 0.074, 9.688], [3.0, 9.982, 12.916], [5.299, 6.483, 8.473], [2.772, 0.63, 7.264], [1.592, 0.848, 14.744], [8.291, 9.957, 11.29], [7.267, 3.893, 7.515], [9.726, 9.904, 8.734], [2.616, 2.692, 11.626], [4.418, 3.445, 7.964], [9.18, 8.419, 6.089], [9.658, 9.838, 5.414], [4.358, 3.107, 6.394], [4.987, 6.878, 5.382], [2.139, 1.494, 8.492], [10.481, 7.96, 11.651], [1.559, 10.446, 6.422], [4.166, 7.736, 12.359], [0.732, 6.16, 6.154], [6.57, 6.749, 5.872], [5.197, 7.983, 9.094], [3.713, 6.039, 6.045], [9.44, 8.628, 7.708], [3.912, 6.239, 7.649], [5.967, 2.684, 10.034], [4.455, 9.431, 9.241], [1.559, 8.048, 11.862], [8.556, 4.02, 8.47], [9.779, 0.637, 7.658], [4.668, 3.645, 17.699], [9.92, 6.965, 12.79], [2.232, 6.563, 5.652], [0.081, 2.121, 10.184], [5.434, 5.236, 9.583], [9.748, 9.43, 11.882], [8.592, 3.426, 9.942], [2.926, 0.792, 13.913], [7.074, 5.351, 5.222], [8.817, 5.601, 8.793], [9.399, 4.019, 12.212], [9.993, 3.36, 5.985], [0.408, 4.845, 10.033], [2.303, 1.234, 10.996], [3.708, 4.437, 5.697], [0.615, 10.108, 9.558], [3.584, 1.677, 6.305], [1.281, 3.542, 11.923], [7.146, 3.866, 5.891], [3.555, 3.522, 10.565], [3.336, 9.279, 10.384], [8.466, 9.695, 9.696], [3.005, 8.71, 11.87], [5.812, 2.971, 5.66], [3.778, 8.22, 16.413], [0.907, 6.248, 23.508], [7.91, 6.247, 23.501], [4.41, 10.129, 22.031], [6.159, 2.293, 23.131], [7.91, 10.131, 22.032], [6.16, 3.764, 21.738], [9.662, 6.292, 21.546], [9.659, 2.293, 23.138], [2.685, 6.029, 14.224], [6.151, 7.712, 16.454], [8.107, 6.411, 15.793], [3.59, 8.994, 18.252], [6.161, 6.291, 21.545], [9.66, 3.764, 21.747], [7.986, 5.29, 18.023], [1.991, 7.813, 18.803], [4.407, 4.693, 19.986], [5.416, 2.39, 13.845], [7.91, 4.878, 22.028], [7.906, 3.441, 23.558], [1.097, 5.118, 19.794], [0.91, 4.88, 22.034], [8.043, 2.488, 16.487], [7.859, 9.315, 19.871], [9.768, 6.347, 18.259], [2.336, 6.802, 15.941], [2.243, 1.324, 19.428], [0.886, 8.319, 15.728], [7.436, 4.401, 19.642], [2.656, 1.044, 21.548], [2.658, 9.017, 21.747], [0.671, 4.534, 17.913], [0.973, 10.216, 19.959], [2.516, 0.145, 17.813], [0.908, 10.131, 22.034], [6.161, 1.041, 21.548], [6.107, 8.226, 19.762], [2.656, 6.295, 21.55], [9.305, 0.988, 16.619], [4.41, 4.879, 22.03], [7.052, 7.034, 18.285], [4.411, 6.246, 23.504], [6.94, 6.211, 12.6], [9.659, 9.015, 21.742], [4.41, 3.438, 23.556], [4.546, 9.592, 19.968], [6.16, 9.013, 21.741], [5.609, 3.056, 19.328], [5.821, 9.222, 17.822], [1.261, 2.686, 18.392], [0.909, 0.998, 23.509], [2.497, 5.415, 17.506], [9.683, 7.448, 16.508], [2.659, 2.293, 23.134], [9.333, 3.854, 17.285], [7.908, 8.689, 23.559], [0.906, 8.691, 23.559], [9.872, 9.038, 17.807], [4.148, 1.846, 19.586], [2.974, 5.998, 19.409], [2.658, 7.543, 23.135], [4.41, 8.688, 23.558], [0.91, 3.441, 23.561], [7.938, 8.835, 16.023], [7.91, 0.998, 23.508], [6.985, 1.821, 18.026], [4.409, 0.996, 23.503], [2.66, 3.765, 21.745], [9.659, 1.044, 21.552], [6.16, 7.541, 23.131], [9.658, 7.542, 23.132], [6.843, 4.255, 16.654], [5.398, 1.116, 12.144], [4.889, 5.978, 13.602], [7.906, 10.181, 17.84], [5.313, 9.569, 13.308], [0.741, -0.04, 16.491], [7.345, 4.472, 11.534], [5.006, 5.979, 16.145], [4.512, 7.205, 18.994], [3.186, 2.271, 13.098], [5.591, 3.943, 12.61], [5.905, 7.819, 14.485], [0.466, 5.762, 15.98], [0.594, 5.144, 13.582], [4.656, 3.795, 15.05], [7.138, 2.159, 14.734], [4.372, 0.749, 14.656], [7.968, 7.619, 13.704], [10.434, 8.181, 19.662]]}, "notes_on_the_results": {"known_limit": "Where our DFT code holds a lanthanide's 4f shell in the core, it uses pslibrary's PAW files with an added f projector. That projector was set by agreement with VASP, so a repeat in VASP isn't wholly independent. "}, "run_times": ["melt and quench of 2 cells with the learned potential PET-MAD, 64 runs (163 atoms): 2,611 to 8,496 s each on 4 vCPUs (AMD EPYC, Intel Xeon).", "r²SCAN relaxation in our DFT code, 128 runs (163 atoms): 133 to 1,072 s each on 16 vCPUs (AMD EPYC, Intel Xeon).", "HSE06 single point in our DFT code, 4 runs (163 atoms): 507 to 1,267 s each on 16 vCPUs (AMD EPYC, Intel Xeon)."]}